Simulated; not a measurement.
{"formula": "La2Rh4Ge3", "space_group": "Cmce", "property": "optical response and colour of a metal", "method": {"name": "r²SCAN", "program": "dft", "known_error": "In our tests on 21 metals, its reflectance near 633 nm missed the measured one by 4 percentage points in the median, but by 19 to 28 in copper, TiN and AuAl₂, and in an earlier test by 38 in VN."}, "notes": ["The spectrum is that of independent particles, without local fields or spin–orbit coupling. The free electrons' damping isn't calculated, but taken as 0.1 eV. The transitions between bands are smeared by 0.1 eV, and their lifetimes, which would smooth peaks and dips, are left out.", "A reflectance is a flat surface's at normal incidence, and the colour is that of its mirror reflection in daylight. They and ε are means over polarisations. The film is free-standing and has that mean ε, and the sunlight is AM1.5G. The sphere is far smaller than the wavelength, and a value for a range is a mean over photon energy.", "r²SCAN misplaces the f levels of La, so the transitions from or to them are unreliable.", "The lowest plasmon is taken as the first energy at which ε₁ rises through zero with an ε₂ under 2, or under 5 if that zero is sharp. The strongest peak of energy loss can lie far higher. Over 8 eV ε₁ often grazes zero, so the plasmon can be many eV wide, and another zero could have counted. Its energy hasn't been tested against measurement."], "values": {"unscreened_plasma_energy_of_free_electrons_eV": 2.55, "least_unscreened_plasma_energy_over_polarisations_eV": 2.11, "polarisation_of_plasmon_and_onset": "along b", "lowest_plasmon_eV": 14.25, "interband_onset_eV": null, "reflectance_percent": {"450 nm": 49, "550 nm": 52, "633 nm": 50, "650 nm": 50}, "permittivity_at_633_nm": {"ε1": 5.6, "ε2": 20}, "interband_ε2": {"0.5 eV": 66, "0.75 eV": 50, "1 eV": 37, "1.25 eV": 29, "1.5 eV": 24, "2 eV": 20, "3 eV": 14, "5 eV": 10}, "colour_CIELAB": {"L*": 77, "a*": -2, "b*": 2, "C*": 3}, "sunlight_absorbed_by_an_opaque_piece_percent": 45, "daylight_through_a_10_nm_film_percent": 22, "width_of_hyperbolic_range_eV": 0.0, "absorption_of_a_small_sphere_in_water_um2_per_um3": {"400 to 700 nm": 14, "700 to 1350 nm": 5.4}, "mean_interband_ε2_from_800_to_2500_nm": 39}, "structure": {"cell": {"a": 5.772, "b": 15.51, "c": 7.281}, "sites": [["La", "8f", 0, 0.1067, 0.419], ["Rh", "8e", 0.25, 0.429, 0.25], ["Rh", "8f", 0, 0.1821, 0.0182], ["Ge", "4a", 0, 0, 0], ["Ge", "8e", 0.25, 0.2679, 0.25]], "relaxed_in": "r²SCAN", "starting_structure": "a guess, made by putting other elements into a known structure and scaling its cell"}, "ground_state": {"method": "r²SCAN", "program": "dft", "energy_above_hull_meV_per_atom": 79, "magnetic_order": "none"}, "notes_on_the_results": {"notes": ["The free electrons' plasma energy is 2.55 eV (2.1 along a, 2.9 along b and 2.6 along c). The plasmon is given for light polarised along b, where the crystal conducts best. That polarisation's ε₁ first rises through zero at 1.14 eV, but with an ε₂ of 24 that is too damped to count as a plasmon. The lowest zero that is sharp, or has little loss, is the plasmon at 14.25 eV.", "For light polarised along b, the ε₂ of the transitions between bands is already over 1 at 0.3 eV, the lowest energy that is looked at, so no onset is given. A clear window, in which it stays under 1 just above the plasmon, is looked for only where the plasmon lies under 5 eV.", "At 633 nm, depending on the polarisation, it reflects 51% along a, 49% along b and 51% along c, a contrast of 3 points by the unrounded values.", "The absorption of a small sphere of it in water has no strong, clear peak between 0.5 and 5 eV, but rises to 48 μm² per μm³ by 5 eV. The sphere's plasmon needs ε₁ near −3.5 and a small ε₂.", "From 3.79 eV to 4.81 eV, ε₁ is negative for one polarisation and positive for another, and that is the widest of several such stretches. But to count as hyperbolic it has to be larger in size than ε₂ in both, and no such range is 0.05 eV wide. Within that stretch it comes nearest at 4.44 eV, where ε is 1.4 + 11i along a, 0.30 + 12i along b and −1.6 + 11i along c."]}, "run_times": {"this_property": ["r²SCAN single point with independent-particle optics (18 atoms, 200 k-points, 100-point k-mesh for the optics, 317 bands, k·p interpolation between the k-points): 1.9 min on 16 vCPUs (Intel Xeon)."]}}